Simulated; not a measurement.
{"formula": "WCo7", "space_group": "P-6m2", "property": "shifts of the vibrations at Γ with pressure", "method": {"name": "harmonic modes at Γ, from force constants by displacements in r²SCAN, in cells with 2% less and more volume, with the shape and atoms relaxed, in the same magnetic order", "program": "The DFT code, with our own scripts for the modes and their slopes", "known_error": "In our only test on a metal, Sb, the slope was nearly twice the measured one, while in 14 insulators without moments, half of 62 measured slopes, all under 10 cm⁻¹ per GPa, were met within 0.4."}, "notes": ["A Grüneisen parameter is −d ln ν/d ln V, and a slope is that times the frequency over the bulk modulus, both at zero pressure and 0 K.", "In our tests, two codes' Grüneisen parameters differed by up to 0.15 for lines above 170 cm⁻¹, and mostly by up to 0.4 for those from 90 to 150, and none under 90 was compared. For a line near 90 cm⁻¹ that pressure softens fast, they were −5.9 and −4.4.", "The k-points can move a metal's low modes far: in our tests a denser mesh raised one by half in one metal, and made a large imaginary one real in another.", "The values leave out spin–orbit coupling.", "The remaining notes are on the crystal's structure and ground state.", "r²SCAN puts the magnetic metals Cr, Fe and Co too low in energy beside many of their compounds, so one that has been made can seem unstable, most of all where that element is among its competing phases.", "r²SCAN can give a metal moments that are too large, or that the real one lacks, and can choose the wrong order."], "caution": "Some of these results are doubtful; see the notes after them.", "values": {"highest_mode_slope_cm-1_per_GPa": 2.6, "highest_mode_gruneisen_parameter": 2.14, "least_gruneisen_parameter_of_modes_from_50_cm-1": 2.0, "modes": [{"frequency_cm-1": 111, "symmetry": "E′", "allowed_in": "Raman and infrared", "gruneisen_parameter": 2.4, "slope_cm-1_per_GPa": 1.1, "kinetic_energy_and_motion": "Co 59%, W 41%"}, {"frequency_cm-1": 119, "symmetry": "A2″", "allowed_in": "infrared", "gruneisen_parameter": 3.5, "slope_cm-1_per_GPa": 1.8, "kinetic_energy_and_motion": "W 55%, Co 45%"}, {"frequency_cm-1": 153, "symmetry": "A2′", "allowed_in": "neither Raman nor infrared", "gruneisen_parameter": 2.0, "slope_cm-1_per_GPa": 1.3, "kinetic_energy_and_motion": "Co 100%"}, {"frequency_cm-1": 161, "symmetry": "E′", "allowed_in": "Raman and infrared", "gruneisen_parameter": 2.3, "slope_cm-1_per_GPa": 1.6, "kinetic_energy_and_motion": "Co 97%"}, {"frequency_cm-1": 183, "symmetry": "E″", "allowed_in": "Raman", "gruneisen_parameter": 2.31, "slope_cm-1_per_GPa": 1.8, "kinetic_energy_and_motion": "Co 100%"}, {"frequency_cm-1": 186, "symmetry": "E′", "allowed_in": "Raman and infrared", "gruneisen_parameter": 3.21, "slope_cm-1_per_GPa": 2.6, "kinetic_energy_and_motion": "Co 88%"}, {"frequency_cm-1": 210, "symmetry": "A2″", "allowed_in": "infrared", "gruneisen_parameter": 2.51, "slope_cm-1_per_GPa": 2.3, "kinetic_energy_and_motion": "Co 88%"}, {"frequency_cm-1": 212, "symmetry": "A2′", "allowed_in": "neither Raman nor infrared", "gruneisen_parameter": 2.68, "slope_cm-1_per_GPa": 2.5, "kinetic_energy_and_motion": "Co 100%"}, {"frequency_cm-1": 228, "symmetry": "E′", "allowed_in": "Raman and infrared", "gruneisen_parameter": 2.7, "slope_cm-1_per_GPa": 2.7, "kinetic_energy_and_motion": "Co 99%"}, {"frequency_cm-1": 236, "symmetry": "A2″", "allowed_in": "infrared", "gruneisen_parameter": 6.8, "slope_cm-1_per_GPa": 6.9, "kinetic_energy_and_motion": "Co 98%"}, {"frequency_cm-1": 257, "symmetry": "E″", "allowed_in": "Raman", "gruneisen_parameter": 2.18, "slope_cm-1_per_GPa": 2.4, "kinetic_energy_and_motion": "Co 100%"}, {"frequency_cm-1": 270, "symmetry": "A1′", "allowed_in": "Raman", "gruneisen_parameter": 2.02, "slope_cm-1_per_GPa": 2.4, "kinetic_energy_and_motion": "Co 100%"}, {"frequency_cm-1": 273, "symmetry": "E′", "allowed_in": "Raman and infrared", "gruneisen_parameter": 2.1, "slope_cm-1_per_GPa": 2.5, "kinetic_energy_and_motion": "Co 88%"}, {"frequency_cm-1": 286, "symmetry": "A1′", "allowed_in": "Raman", "gruneisen_parameter": 2.14, "slope_cm-1_per_GPa": 2.6, "kinetic_energy_and_motion": "Co 100%"}], "bulk_modulus_GPa": 232, "percent_change_of_axes_for_1_percent_of_volume": {"a": 0.3, "c": 0.41}}, "structure": {"cell": {"a": 5.03, "c": 4.048}, "sites": [["W", "1a", 0, 0, 0], ["Co", "1d", "1/3", "2/3", 0.5], ["Co", "3j", 0.4991, 0.5009, 0], ["Co", "3k", 0.8277, 0.1723, 0.5]], "relaxed_in": "r²SCAN", "starting_structure": "an ordered model of a disordered alloy, made by putting other elements into a structure from the Materials Project or the Crystallography Open Database and relaxing it with the learned potential PET-OMat"}, "ground_state": {"method": "r²SCAN", "program": "dft", "energy_above_hull_meV_per_atom": 161, "magnetic_order": "ferromagnetic"}, "notes_on_the_results": {"notes": ["If it's really a metal, free electrons largely hide the infrared lines.", "A separate calculation of its harmonic spectrum, by frozen waves, found no imaginary mode at its own wavevectors."]}, "run_times": {"this_property": ["r²SCAN relaxation in a fixed cell, 7 runs (8 atoms, 1,200 k-points, spin-polarised): from 13 s (1 step) to 25 s (3 steps) on 16 vCPUs (AMD EPYC), summing to 2.2 min.", "r²SCAN finite-difference Γ-point phonons with their ground state, 3 runs (8 atoms, 1,200 k-points, spin-polarised): 11 to 14 min each on 16 vCPUs (AMD EPYC), summing to 36 min.", "Together these used 10 vCPU-hours."]}}